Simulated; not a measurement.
{"formula": "Ni2Pd", "space_group": "Pnma", "property": "plasma frequency and Fermi velocity", "method": {"name": "r²SCAN", "program": "The DFT code and BoltzTraP2 26.3.1", "known_error": "In our tests on 28 metals, its plasma frequencies missed the measured ones by 13% in the median and were mostly too high, most of all in the magnets Fe and FeSn, at 1.7 and 2.6 times the measured."}, "notes": ["BoltzTraP2 interpolated the bands from 4320 irreducible k-points. The sums over the Fermi surface are at 300 K, without spin–orbit coupling. The plasma frequency is Drude's, unscreened. All electrons are taken to have one mean free path λ, which isn't calculated. Correlations that make electrons heavier are left out.", "These are the figures of the magnetic order that is given, and can change much with that order.", "The remaining notes are on the crystal's structure and ground state.", "r²SCAN can give a metal moments that are too large, or that the real one lacks, and can choose the wrong order."], "caution": "The crystal's structure or ground state is in some doubt; see the notes after the results.", "structure": {"cell": {"a": 4.507, "b": 4.226, "c": 7.668}, "sites": [["Ni", "4c", 0.1456, 0.25, 0.0079], ["Ni", "4c", 0.1843, 0.25, 0.325], ["Pd", "4c", 0.146, 0.25, 0.6544]], "relaxed_in": "r²SCAN", "starting_structure": "a calculated one from the Alexandria database"}, "values": {"plasma_frequency_eV": 4.83, "rms_fermi_velocity_1e5_m_per_s": 3.25, "resistivity_times_mean_free_path_1e-16_ohm_m2": 9.96, "lowest_plasma_frequency_eV": 4.34, "highest_plasma_frequency_eV": 5.1, "resistivity_times_mean_free_path_along_best_axis_1e-16_ohm_m2": 7.98, "resistivity_times_mean_free_path_along_worst_axis_1e-16_ohm_m2": 12.6, "spin_polarisation_of_current_percent": 53}, "ground_state": {"method": "r²SCAN", "program": "dft", "energy_above_hull_meV_per_atom": 77, "magnetic_order": "ferromagnetic"}, "notes_on_the_results": {"notes": ["The plasma frequency is 5.10 eV along b, 5.03 along c and 4.34 along a, with a root mean square of 4.83.", "The resistivity times λ is 7.98 × 10⁻¹⁶ Ω m² along b, 10.3 along c and 12.6 along a, with a harmonic mean of 9.96.", "The mean plasma frequency is 4.23 eV for the majority spin and 2.34 eV for the minority spin, which add in squares. In these sums the two spins have 0.13 and 0.90 states per eV and atom, with root-mean-square velocities of 8.09 and 1.68 × 10⁵ m/s. With one relaxation time, the current's spin polarisation is 53%, in favour of the majority spin.", "The remaining notes are on the crystal's structure and ground state.", "Another structure of this formula, one from Alexandria in space group I4/mmm, lies 30 meV per atom below the crystal."]}, "run_times": {"this_property": ["r²SCAN single point with band energies, 31 runs (12 atoms, 630 k-points, spin-polarised): from 28 s (bands at 160 k-points) to 86 s (bands at 309 k-points) on 16 vCPUs, summing to 28 min.", "BoltzTraP2, band interpolation and Boltzmann transport, 4 runs (12 atoms): from 37 s (24 bands, 234 irreducible k-points) to 61 s (29 bands, 1,584 irreducible k-points) on 4 vCPUs (AMD EPYC), summing to 3.2 min.", "BoltzTraP2, band interpolation and Boltzmann transport (12 atoms, 29 bands, 4,320 irreducible k-points): 1.8 min on 32 vCPUs (AMD EPYC).", "Together these used 8.7 vCPU-hours."]}}